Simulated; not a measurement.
{"formula": "NbNi2Ir", "space_group": "Pmmn", "property": "Bader charges", "method": {"name": "r²SCAN, with Bader's analysis of the density", "program": "our DFT code", "known_error": "In our tests on over 100 crystals, our DFT code's and VASP's mean charges of an element differed by 0.01 e in the median, and by about 0.3 e at most, in perchlorates, where our DFT code's match a calculation with all the electrons."}, "notes": ["A Bader charge is not an oxidation state: in a salt it's usually smaller, and in an alloy it also counts how the atoms share the space.", "Our own script averages the atoms' charges, and gives any maximum of the density on a bond between two like atoms of a non-metal or metalloid to those atoms.", "Electrons between the atoms, as in an electride, count as an atom's unless the density has a maximum there.", "The values leave out spin–orbit coupling."], "caution": "The crystal's structure or ground state is in some doubt; see the notes after the results.", "values": {"mean_charges_e": {"Nb": 1.44, "Ni": -0.2, "Ir": -1.04}, "mean_basin_volumes_Å3": {"Nb": 11.9, "Ni": 11.3, "Ir": 17.8}}, "structure": {"origin_choice": 2, "cell": {"a": 4.266, "b": 5.309, "c": 4.618}, "sites": [["Nb", "2a", 0.25, 0.25, 0.1593], ["Ni", "4e", 0.25, 0.0013, 0.6571], ["Ir", "2b", 0.25, 0.75, 0.1851]], "relaxed_in": "r²SCAN", "starting_structure": "a calculated one from the Alexandria database"}, "ground_state": {"method": "r²SCAN", "program": "our DFT code", "energy_above_hull_meV_per_atom": 28, "magnetic_order": "none"}, "notes_on_the_results": {"notes": ["The remaining notes are on the crystal's structure and ground state.", "The crystal lies 28 meV per atom above another structure of this formula, one from OQMD in space group Cmcm."]}, "run_times": {"this_property": ["Our DFT code, r²SCAN single point with Bader charges (8 atoms, 864 k-points): 33 s on 4 vCPUs (AMD EPYC)."]}}